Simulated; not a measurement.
{"formula": "KAgPaSe3", "space_group": "Cmcm", "property": "band gap", "method": {"name": "HSE06, without phonons or spin–orbit coupling", "program": "dft", "known_error": "We have no test on such magnets, and in our tests on four magnetic dioxides of actinides HSE06 missed the measured gap by 0.3 eV on average."}, "notes": ["Whether the gap is direct is judged in the zone of the magnetic cell, which is twice as large as the crystal's primitive cell and folds its bands.", "Spin–orbit coupling, which is left out, splits a partly filled f shell, and may change this gap markedly.", "The remaining notes are on the crystal's structure and ground state.", "Few compounds of Pa have been made, so a missing competing phase is likelier than usual.", "A partly filled 5f shell has several states in r²SCAN, and a calculation can end in one that is up to 0.1 eV per atom above the lowest, with another gap and another ranking of the magnetic orders.", "r²SCAN puts the filled 5f levels of protactinium too high and the empty ones too low, so the real gap may be much wider than r²SCAN's.", "r²SCAN+rVV10 can choose the wrong magnetic order, or give one to a crystal that really has none."], "caution": "The crystal's structure or ground state is in some doubt; see the notes after the results.", "structure": {"cell": {"a": 4.253, "b": 14.269, "c": 10.902}, "sites": [["K", "4c", 0, 0.2525, 0.25], ["Ag", "4c", 0, 0.5398, 0.25], ["Pa", "4a", 0, 0, 0], ["Se", "4c", 0, 0.9284, 0.25], ["Se", "8f", 0, 0.3669, 0.5455]], "relaxed_in": "r²SCAN+rVV10", "starting_structure": "a calculated one from the Open Quantum Materials Database"}, "values": {"band_gap_eV": 2.4, "gap_type": "indirect, but nearly direct", "least_direct_gap_eV": 2.43, "band_gap_with_spin_orbit_eV": null}, "ground_state": {"method": "r²SCAN+rVV10", "program": "dft", "energy_above_hull_meV_per_atom": 0, "band_gap_eV": 0.83, "band_gap_with_spin_orbit_eV": 0.68, "magnetic_order": "antiferromagnetic"}, "notes_on_the_results": {"notes": ["HSE06 with spin–orbit coupling isn't set up here for magnets. The change that the coupling makes in r²SCAN+rVV10 would leave a gap of 2.25 eV, but what it does to this partly filled shell there needn't hold in HSE06.", "The remaining notes are on the crystal's structure and ground state.", "The ground state's moments on protactinium are the spins alone, without the orbital moments that spin–orbit coupling brings. The real moments on protactinium, and their order, may be quite different, or they may vanish.", "The ground state's band edges weren't searched for again with spin–orbit coupling, so its gap with that may be too wide."]}, "run_times": {"this_property": ["HSE06 single point with band energies, 2 runs (24 atoms, 12 k-points, bands at 8 k-points, spin-polarised): 12 to 14 min each on 32 vCPUs (Intel Xeon).", "PBEsol+U single point, 2 runs (24 atoms, 4 k-points, spin-polarised): 22 s to 6.2 min each on 4 vCPUs (Intel Xeon).", "PBEsol+U search for the lowest filling of the orbitals (24 atoms, 4 k-points, spin-polarised, light settings): 5.0 min on 4 vCPUs (Intel Xeon).", "Together these used 15 vCPU-hours."]}}